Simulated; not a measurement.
{"formula": "Rb2PbBr4", "space_group": "Pbam", "property": "Bader charges", "method": {"name": "r²SCAN+rVV10, with Bader's analysis of the density", "program": "our DFT code", "known_error": "In our tests on over 100 crystals, our DFT code's and VASP's mean charges of an element differed by 0.01 e in the median, and by about 0.3 e at most, in perchlorates, where our DFT code's match a calculation with all the electrons."}, "notes": ["A Bader charge is not an oxidation state: in a salt it's usually smaller, and in an alloy it also counts how the atoms share the space.", "Our own script averages the atoms' charges, and gives any maximum of the density on a bond between two like atoms of a non-metal or metalloid to those atoms.", "The values leave out spin–orbit coupling.", "The remaining notes are on the crystal's structure and ground state.", "Without spin–orbit coupling, the gap in r²SCAN+rVV10 of a halide of Tl or Pb is typically about 10% too narrow.", "With spin–orbit coupling a gap in r²SCAN+rVV10 is usually too narrow, so it needn't be nearer the real one than the gap without."], "values": {"mean_charges_e": {"Rb": 0.84, "Pb": 1.21, "Br": -0.72}, "mean_basin_volumes_Å3": {"Rb": 28.2, "Pb": 26.0, "Br": 42.4}}, "structure": {"cell": {"a": 8.509, "b": 13.34, "c": 4.679}, "sites": [["Rb", "4g", 0.0846, 0.3201, 0], ["Pb", "2b", 0, 0, 0.5], ["Br", "4g", 0.2224, 0.0537, 0], ["Br", "4h", 0.1355, 0.7939, 0.5]], "relaxed_in": "r²SCAN+rVV10", "starting_structure": "a calculated one from the Alexandria database"}, "ground_state": {"method": "r²SCAN+rVV10", "program": "our DFT code", "energy_above_hull_meV_per_atom": 11, "magnetic_order": "none"}, "notes_on_the_results": {"notes": ["The basins leave out 5% of the cell, where the density is under 0.001 electrons per bohr³."]}, "run_times": {"this_property": ["Our DFT code, r²SCAN+rVV10 single point with Bader charges (14 atoms, 72 k-points): 64 s on 4 vCPUs (Intel Xeon)."]}}